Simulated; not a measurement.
{"formula": "BaFe2In9", "space_group": "P6/mmm", "property": "magnetic ground state among collinear orders", "method": {"name": "r²SCAN", "program": "dft", "known_error": "On metals of V to Ni other than oxides and halides in our tests, it told rightly whether a magnet has a net moment or is an antiferromagnet in 82 of 96, made strong magnets' net moments 14% too large on average, and gave moments to 13 of 22 that have no magnetic order. Its competing phases and elements may have used any of our builds. Put on one zero, their energies agreed within 0.13 meV per atom in nine of ten, but about one magnetic run in fifty ended in another state."}, "notes": ["The moments are spins alone, and a site's is that within a sphere whose radius is about 0.4 of its atom's shortest bond.", "A label such as In1 counts that element's sites, in the structure's order.", "r²SCAN puts the magnetic metals Cr, Fe and Co too low in energy beside many of their compounds, so one that has been made can seem unstable, most of all where that element is among its competing phases.", "Plain r²SCAN's moments in the antiferromagnetic metals that we tested were about right where the measured ones are large, but 1 to 2 μB too high where those are about 2 μB or less. Plain r²SCAN also gives moments, small or large, to many metals that have no magnetic order."], "caution": "Some of these results are doubtful; see the notes after them.", "structure": {"cell": {"a": 8.917, "c": 4.264}, "sites": [["Ba", "1a", 0, 0, 0], ["Fe", "2c", "1/3", "2/3", 0], ["In", "3f", 0.5, 0, 0], ["In", "6m", 0.2075, 0.415, 0.5]], "relaxed_in": "r²SCAN", "starting_structure": "a calculated one from the Alexandria database"}, "values": {"magnetic_order": "antiferromagnetic", "kind_of_order_is_decided_in_this_method": true, "net_moment_μB_per_formula_unit": 0.0, "site_moments_μB": {"Fe": [2.33, -2.33], "In1": [0.04, -0.04, 0.0]}, "list_of_orders": [{"order": "the ground state's order (spins opposed in none of the Fe–Fe pairs at 4.26 Å and 2/3 at 5.15 Å)", "energy_meV_per_magnetic_atom": -102}, {"order": "spins opposed in none of the Fe–Fe pairs at 4.26 Å and all at 5.15 Å", "energy_meV_per_magnetic_atom": -93}, {"order": "spins opposed in all of the Fe–Fe pairs at 4.26 Å and none at 5.15 Å", "energy_meV_per_magnetic_atom": -78}, {"order": "spins opposed in none of the Fe–Fe pairs at 4.26 Å and 1/3 at 5.15 Å", "energy_meV_per_magnetic_atom": -74}, {"order": "parallel spins", "energy_meV_per_magnetic_atom": 0}]}, "ground_state": {"method": "r²SCAN", "program": "dft", "energy_above_hull_meV_per_atom": 95}, "notes_on_the_results": {"notes": ["By their coarse meshes of k-points, the list's energies can be several meV off.", "Spins are parallel out to 4.26 Å, and opposed in 2/3 of the Fe–Fe pairs at 5.15 Å and in 2/3 at 6.68 Å. The spins form alternating (110) layers, 4.5 Å apart.", "This is the lowest state found from 14 collinear starts. The list's distances and energies, per Fe, are from rougher runs with fewer k-points, on the structure relaxed from parallel spins. With the full k-points, and relaxed only where that promised a gain, this state lies 103 meV per Fe below parallel spins. Relaxing this order promised next to no gain, so its structure is the one to which the parallel start relaxed. The list leaves out further states, from −29 up."]}}